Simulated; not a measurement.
{"formula": "Ca4CuP3", "space_group": "P6_3/mmc", "property": "band gap", "method": {"name": "HSE06, without phonons or spin–orbit coupling, but for the values that name the coupling", "program": "dft", "known_error": "In our tests on 80 compounds of Cu or Ag, HSE06 missed the measured gap by 0.35 eV on average, and was usually too narrow."}, "structure": {"cell": {"a": 4.349, "c": 22.825}, "sites": [["Ca", "4e", 0, 0, 0.1684], ["Ca", "4f", "1/3", "2/3", 0.5496], ["Cu", "2c", "1/3", "2/3", 0.25], ["P", "2d", "1/3", "2/3", 0.75], ["P", "4f", "1/3", "2/3", 0.0924]], "relaxed_in": "r²SCAN", "starting_structure": "a calculated one from the Open Quantum Materials Database"}, "values": {"band_gap_eV": 1.27, "gap_type": "indirect", "valence_top_at": "Γ", "conduction_bottom_at": "M", "least_direct_gap_eV": 1.82, "least_direct_gap_at": "Γ", "band_gap_with_spin_orbit_eV": 1.25}, "ground_state": {"method": "r²SCAN", "program": "dft", "energy_above_hull_meV_per_atom": 105, "band_gap_eV": 0.87, "magnetic_order": "none"}, "notes_on_the_results": {"notes": ["The gap with spin–orbit coupling is HSE06's, less the 0.02 eV that the coupling takes from the gap in r²SCAN on this structure."]}, "run_times": {"this_property": ["HSE06 single point with band energies (16 atoms, 72 k-points, bands at 1 k-point): 24 s on 16 vCPUs (AMD EPYC).", "r²SCAN+SOC single point with band energies (16 atoms, 72 k-points, with a search for the band edges over many further k-points): 18 s on 16 vCPUs (AMD EPYC).", "Together these used 11 vCPU-minutes.", "Of these, the runs added for a study of the band edges with spin–orbit coupling (methods run: r²SCAN+SOC) used 4.8 vCPU-minutes.", "A calculation may also rest on runs that weren't added for it."]}}